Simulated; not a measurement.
{"formula": "RbPbPS4", "space_group": "P2_12_12_1", "property": "dielectric response", "method": {"name": "r²SCAN perturbation theory for the field, and r²SCAN+rVV10 finite displacements for the vibrations, at 0 K", "program": "dft", "known_error": "In our tests of r²SCAN on salts of Pb or Bi, without spin–orbit coupling, the static permittivity was typically 17% from the measured one and up to 68% (12 crystals), and no electronic permittivity under 10 was compared with a measurement."}, "notes": ["The indices and the reflectance, at normal incidence, hold well below the gap and above the vibrations, and the polarisability is by Clausius and Mossotti's relation. A single permittivity is a mean over directions, and the single index and the reflectance follow from the mean electronic permittivity. The principal indices are listed lowest first, and the birefringence is their spread.", "Tensors have x along a and y in the plane of a and b, and a Born tensor is that of the atom at its site's listed position, with a row for each direction of the field. An element's sites are numbered in the structure's order.", "The listed frequencies are harmonic, at Γ and transverse, with each degenerate set given once. Stability away from Γ wasn't calculated.", "The static permittivity is for a cell that keeps its shape, so it leaves out any part from a piezoelectric strain.", "The remaining notes are on the crystal's structure and ground state.", "The gap in r²SCAN+rVV10 is typically 20 to 30% too narrow, by our tests.", "With spin–orbit coupling a gap in r²SCAN+rVV10 is usually too narrow, so it needn't be nearer the real one than the gap without."], "caution": "Some of these results are doubtful; see the notes after them.", "structure": {"cell": {"a": 6.435, "b": 6.712, "c": 17.191}, "sites": [["Rb", "4a", 0.0114, 0.0045, 0.0423], ["Pb", "4a", 0.2117, 0.5262, 0.7302], ["P", "4a", 0.2191, 0.0114, 0.3476], ["S", "4a", 0.0438, 0.5062, 0.0866], ["S", "4a", 0.098, 0.7502, 0.8745], ["S", "4a", 0.1114, 0.2411, 0.8675], ["S", "4a", 0.1511, 0.0336, 0.2304]], "relaxed_in": "r²SCAN+rVV10", "starting_structure": "a measured one from the Crystallography Open Database"}, "values": {"static_permittivity": 16.8, "electronic_permittivity": 4.9, "ionic_permittivity": 11.9, "refractive_index": 2.21, "principal_refractive_indices": [2.01, 2.271, 2.347], "birefringence": 0.337, "reflectance_below_the_gap": 0.143, "electronic_polarisability_Å3_per_formula_unit": 25.0, "static_permittivity_tensor": [[17.0, 0, 0], [0, 25.1, 0], [0, 0, 8.33]], "electronic_permittivity_tensor": [[5.51, 0, 0], [0, 5.16, 0], [0, 0, 4.04]], "born_charges_e": [{"site": "Rb", "mean": 1.39, "tensor": [[1.16, -0.04, -0.08], [0, 1.23, 0.03], [-0.13, 0.02, 1.77]]}, {"site": "Pb", "mean": 3.27, "tensor": [[4.2, 0.02, 0.08], [-0.18, 3.4, 0.08], [-0.07, 0.22, 2.22]]}, {"site": "P", "mean": 2.41, "tensor": [[3.26, -0.3, 0.15], [-0.06, 2.71, -0.6], [-0.43, -0.06, 1.26]]}, {"site": "S1", "mean": -1.62, "tensor": [[-2.46, 0.02, 0.19], [0.2, -0.88, 0.03], [0.26, 0.04, -1.52]]}, {"site": "S2", "mean": -1.73, "tensor": [[-1.69, -0.14, 0.22], [-0.2, -2.26, -0.14], [-0.02, -0.04, -1.23]]}, {"site": "S3", "mean": -1.82, "tensor": [[-2.0, 0.22, -0.19], [0.31, -2.42, 0.06], [-0.16, -0.01, -1.06]]}, {"site": "S4", "mean": -1.89, "tensor": [[-2.48, -0.37, -0.26], [-0.4, -1.78, 0.43], [-0.04, 0.17, -1.42]]}], "infrared_active_frequencies_cm-1": [8, 35, 38, 43, 43, 43, 45, 46, 50, 50, 56, 61, 68, 81, 82, 86, 93, 94, 101, 103, 104, 104, 107, 109, 115, 125, 128, 131, 131, 134, 138, 156, 157, 189, 190, 192, 216, 227, 228, 251, 251, 251, 261, 261, 264, 281, 282, 284, 421, 421, 422, 525, 531, 537, 541, 542, 544, 564, 567, 572], "permittivity_that_each_adds": [0.25, 1.69, 0.09, 2.4, 0.01, 0.0, 0.3, 0.04, 0.31, 0.01, 0.01, 0.02, 1.52, 0.24, 0.14, 0.03, 0.09, 2.6, 0.03, 0.04, 0.35, 0.0, 0.18, 0.31, 0.36, 0.05, 0.0, 0.0, 0.06, 0.0, 0.07, 0.02, 0.01, 0.0, 0.01, 0.01, 0.01, 0.0, 0.03, 0.0, 0.0, 0.04, 0.13, 0.01, 0.02, 0.02, 0.02, 0.0, 0.0, 0.0, 0.0, 0.02, 0.04, 0.05, 0.0, 0.0, 0.13, 0.12, 0.0, 0.01], "other_optical_frequencies_cm-1": [25, 32, 47, 49, 56, 67, 74, 98, 106, 121, 131, 137, 193, 216, 251, 263, 283, 421, 524, 543, 557], "highest_polar_longitudinal_frequency_cm-1": 587}, "ground_state": {"method": "r²SCAN+rVV10", "program": "dft", "energy_above_hull_meV_per_atom": 0, "magnetic_order": "none"}, "notes_on_the_results": {"notes": ["Of the 11.9 that the ions add to the mean permittivity, 2.60 comes from the vibration at 94 cm⁻¹ (kinetic energy 53% S, 28% Pb and 11% Rb), 2.40 from that at 43 cm⁻¹ (61% Pb, 20% Rb and 15% S) and 1.69 from that at 35 cm⁻¹ (51% Rb, 23% S and 23% Pb). The lowest vibration that adds 0.1 or more is at 8 cm⁻¹ (49% Pb, 31% S and 13% Rb), and adds 0.25. The polar vibrations' mean frequency, weighted by what each adds and taken over inverse squares, is 39 cm⁻¹.", "The lowest optical vibration's kinetic energy is 49% Pb, 31% S and 13% Rb, and the highest one's 65% P and 35% S.", "The lowest frequency is too near zero to tell whether the crystal would distort, since for such a vibration a real one under 20 cm⁻¹ can't be told from an imaginary one.", "The stiffness against its softest strain is too small, or too uncertain, to tell whether the structure is mechanically stable."]}, "run_times": {"this_property": ["r²SCAN+rVV10 finite-difference Γ-point phonons with their ground state (28 atoms, 24 k-points): 8.9 min on 16 vCPUs (Intel Xeon).", "r²SCAN DFPT permittivity and Born charges with their ground state (28 atoms, 24 k-points, further k-points of its own for the field's response): 49 s on 16 vCPUs (AMD EPYC).", "Together these used 2.6 vCPU-hours."]}}